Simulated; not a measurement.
{"what": "Modifying a surface, as before an etch: O replaced by 2 F, on bare MgO(100)", "coverage": "1 exchange in the cell, which is 0.7 per nm², or 1/16 for each (1×1) cell of the unreconstructed face", "series": "The coverage changes, through 1, 4, 8, 12 and 16 in the cell.", "method": "Plane-wave PAW DFT in our DFT code, with a smooth cutoff centred on 570 eV, a Γ-centred 2×2 mesh, a dipole correction, and Gaussian smearing of 0.02 eV, extrapolated to zero. Slabs and gases were relaxed in r²SCAN+rVV10. RPBE, rev-vdW-DF2 and HSE06 are single points on the r²SCAN+rVV10 structures and lattice, and of those only rev-vdW-DF2 has dispersion. The cell keeps the untreated lattice, so a modified layer can be strained. Energies have no zero-point, thermal or spin–orbit terms, and none is a barrier. Each slab's energy had a search for lower electronic states, spin-polarised ones included (a lighter one in HSE06). Each gas is the lowest of a few shapes, in each functional's own lowest spin, which needn't be the measured ground state.", "starting_surface": "Mg₄₈O₄₈, over 140.8 Å². The slab was cut from the bulk crystal, with 3 planes, of which the lowest is held. Its back is bare and relaxed.", "search": "Basin hopping with short anneals, on the learned potentials PET-MAD-XS and PET-MAD-S (1.6), which have no spin, tried 5,326 structures, with the added atoms on the surface, in its bonds and beneath it. The lowest structures with other added elements were also tried here, first on a learned potential. The surface's own atoms could move, but none was added or lost beyond the exchange, which fixes only the net composition. A structure didn't count if a molecule had come off, if two like added atoms had bonded, if one lay among the held atoms, or if it stood over 6 Å above the starting top. DFT calculated 8 of them and relaxed 2, with PET-MAD-S choosing the optimiser's steps. The lowest in this cell needn't be the real surface's form, nor one that it can reach.", "known_errors": "This surface's values haven't been checked against measurements. On elemental metals, r²SCAN+rVV10 overbound 14 measured adatoms by a mean 12% of their bonds (0.41 eV), and RPBE erred by 5%. Against nine measured enthalpies of reactions among main-group gases, the bare electronic energies were off by a mean 2% (0.16 eV) in r²SCAN+rVV10, 8% in RPBE, 5% in rev-vdW-DF2 and 2% in HSE06. Against four of tungsten's fluorides, which also lack spin–orbit coupling, r²SCAN+rVV10 overbound by a mean 7% (0.9 eV). Removal energies haven't been checked against measurements, and aren't etch rates. They can jump by several eV between coverages, with how well the hole heals. Of about 1,600 whose remaining atoms another calculation also reached, a fifth were over 10% lower with the rest in its lowest known form. RPBE's removal energies can be far below the others'. In one test each on Si, TiN and HfO₂, relaxing the slabs in RPBE at its own volume raised them by 1, 5 and 19% (up to 0.65 eV), which closed under a fifth of that difference. A second search, twice as hard and from another seed, ended over 0.05 eV a cell above or below the first in 3 of 78 plain overlayers, and in 33 of 76 rebuilt layers. Those 33 differed by a median 3% of the mean reaction energy (0.04 eV), and four by over 10%. On the same structures and one k-point, VASP differed from our DFT code by a mean 0.7% in both 173 reaction energies (0.01 eV) and 100 removal energies (0.03 eV).", "lowest_structure_in_r²SCAN+rVV10": "The added atoms lie on the surface, and break none of its back bonds.", "reaction_energies_eV (negative is downhill)": [{"reaction": "O(surface) + 2 HF(g) → 2 F(surface) + H₂O(g)", "mean_from_the_starting_surface": {"r²SCAN+rVV10": -1.49, "RPBE": -1.15, "rev-vdW-DF2": -1.33, "HSE06": -1.31}, "methods_on_its_sign": "they agree"}, {"reaction": "O(surface) + F₂(g) → 2 F(surface) + 1/2 O₂(g)", "mean_from_the_starting_surface": {"r²SCAN+rVV10": -4.63, "RPBE": -4.19, "rev-vdW-DF2": -4.32, "HSE06": -4.51}, "methods_on_its_sign": "they agree"}], "taking_off_an_atom": {"about": "The energy to take one atom of the surface into the gas, alone or with ligands from within 5 Å. PET-MAD-S ranked up to 12 unlike atoms that have enough within that reach, mostly with only their own and the nearest others, and DFT relaxed what the easiest of those left behind. That had no further search, so each value is an upper bound on its reaction's energy in this cell. A lone atom was taken from a modified site. Bonds and moves are net changes, since a like atom can drop into the hole. Only these products were tried.", "from_this_surface": [{"leaves_as": "MgF₂(g)", "its_unpaired_electrons_in_r²SCAN+rVV10": 0, "energy_eV": {"r²SCAN+rVV10": 6.91, "RPBE": 5.25, "rev-vdW-DF2": 6.19, "HSE06": 6.15}, "methods_on_the_sign": "they agree", "bonds_cut": {"Mg–O": 4, "Mg–F": 5}, "its_ligands": "It had 2 of its 2 ligands already.", "atoms_tried": 3, "largest_move_of_the_rest_Å": 0.34}]}, "the_modified_layer": {"about": "All in r²SCAN+rVV10, as means over each group. For the surface's own atoms, two numbers are the values before and after the modification. Bonds are judged by distance. A back bond joins two of the starting surface's atoms, other than H and terminal groups, and counts as broken once it's 25% longer or another atom has gone into it. ICOHP (more negative for a stronger covalent bond, and not a bond energy) and the bond order ICOBI come from our DFT code's own, still provisional projection, and compare only between bonds of the same elements. Bader's charges are left out where their basins are in doubt. Löwdin's depend on the projection, and show only trends.", "added_atoms": [{"atoms": "1 F, bonded to 2 Mg", "height_over_those_Å": 1.4, "Bader_charge_e": -0.91, "Löwdin_charge_e": -0.8, "F–Mg": {"length_Å": 2.042, "ICOHP_eV": -1.28, "ICOBI": 0.13}}, {"atoms": "1 F, bonded to 5 Mg", "height_over_those_Å": 0.14, "Bader_charge_e": -0.95, "Löwdin_charge_e": -0.77, "F–Mg": {"length_Å": 2.165, "range_Å": [1.98, 2.36], "ICOHP_eV": -0.81, "ICOBI": 0.07}}], "lowest_and_highest_added_atom_over_the_starting_top_Å": [-0.24, 1.63], "mean_distance_to_the_nearest_like_added_atom_Å": {"F": 2.36}, "the_surface's_atoms": [{"atoms": "3 Mg, bonded to 1 F of the added atoms", "rise_Å": -0.04, "Bader_charge_e": [1.74, 1.75], "change_of_Löwdin_charge_e": 0.01, "back_bonds_an_atom": {"before": 5.3, "kept": 4.3, "lost_in_the_exchange": 1.0}, "kept_back_bonds": {"to": "O", "length_Å": [2.097, 2.067], "ICOHP_eV": [-1.38, -1.47], "ICOBI": [0.154, 0.164]}}, {"atoms": "2 Mg, bonded to 2 F of the added atoms", "rise_Å": 0.27, "Bader_charge_e": [1.74, 1.76], "change_of_Löwdin_charge_e": 0.02, "back_bonds_an_atom": {"before": 5.0, "kept": 4.0, "lost_in_the_exchange": 1.0}, "kept_back_bonds": {"to": "O", "length_Å": [2.094, 2.169], "ICOHP_eV": [-1.36, -1.23], "ICOBI": [0.159, 0.15]}}], "broken_back_bonds_in_the_cell": 0}, "levels_eV": {"about": "The edges are the highest filled and lowest empty levels on the mesh, from the vacuum over the top face. The whole slab's are often states of its untreated back, so the upper half's take only levels with a third or more of their weight above about the starting slab's middle, and can jump by 1 eV or more as a level crosses that share. They are a thin slab's, which may be surface states, and aren't the bulk's ionisation energy or electron affinity.", "edges": {"r²SCAN+rVV10": {"before": {"whole_slab": [-5.46, -1.36], "upper_half": [-5.46, -1.36]}, "after": {"whole_slab": [-5.85, -1.72], "upper_half": [-5.85, -1.72]}}, "HSE06": {"before": {"whole_slab": [-6.11, -1.23], "upper_half": [-6.11, -1.23]}, "after": {"whole_slab": [-6.53, -1.59], "upper_half": [-6.53, -1.16]}}}, "rise_of_the_vacuum_level_over_the_held_atoms'_potential": {"r²SCAN+rVV10": 0.41, "RPBE": 0.4, "rev-vdW-DF2": 0.4, "HSE06": 0.43}}, "other_structures": {"others_that_r²SCAN+rVV10_relaxed_to_within_0.01_to_0.2_eV_a_cell": 0, "some_with_other_sites_or_bonds (which needn't be the next lowest)": [{"r²SCAN+rVV10_energy_above_this_one_eV_a_cell": 1.02, "added_atoms": "1 F bonded to 2 Mg; 1 F bonded to 6 Mg, with at least one of those over 0.6 Å above it. Broken bonds of the surface's own: 0."}]}, "structure": {"about": "Relaxed in r²SCAN+rVV10, in Cartesian Å, and without its 32 deepest atoms.", "cell": [[11.866, 0.0, 0.0], [0.0, 11.866, 0.0], [0.0, 0.0, 24.0]], "added": ["F 3.21 10.37 7.87", "F 4.65 10.38 6.01"], "others": ["Mg 2.84 8.93 6.47", "Mg 2.84 11.82 6.47", "O 4.44 7.46 6.28", "O 4.44 1.42 6.28", "O 1.45 7.41 6.28", "O 1.45 1.47 6.28", "O 4.43 4.44 6.25", "O 1.47 4.44 6.25", "O 7.38 10.38 6.25", "O 7.40 4.44 6.24", "O 10.36 4.44 6.24", "O 7.41 7.40 6.23", "O 7.41 1.49 6.23", "O 10.36 1.48 6.23", "O 10.36 7.41 6.23", "O 10.33 10.38 6.23", "Mg 2.94 2.95 6.22", "Mg 2.94 5.94 6.22", "Mg 11.85 5.93 6.21", "Mg 11.85 2.96 6.21", "Mg 5.91 5.92 6.21", "Mg 5.91 2.97 6.21", "Mg 8.89 5.92 6.20", "Mg 8.89 2.96 6.20", "Mg 8.89 11.86 6.20", "Mg 8.89 8.89 6.20", "Mg 11.81 11.85 6.18", "Mg 11.81 8.90 6.18", "Mg 5.99 8.82 6.18", "Mg 5.99 0.06 6.18", "O 1.35 10.38 6.14", "Mg 4.41 7.43 4.15", "Mg 4.41 1.45 4.15", "O 2.96 11.84 4.15", "O 2.96 8.91 4.15", "Mg 1.48 7.43 4.14", "Mg 1.48 1.46 4.14", "O 2.95 5.93 4.14", "O 2.95 2.95 4.14", "O 5.91 2.96 4.13", "O 5.91 5.93 4.13", "Mg 1.47 10.38 4.13", "Mg 1.46 4.44 4.13", "Mg 4.43 4.44 4.13", "O 11.85 2.96 4.13", "O 11.85 5.93 4.13", "Mg 7.40 4.44 4.12", "Mg 10.37 4.44 4.12", "O 8.87 11.86 4.12", "O 8.87 8.89 4.12", "O 8.88 2.96 4.12", "O 8.88 5.92 4.12", "O 5.92 8.89 4.12", "O 5.92 11.86 4.11", "Mg 10.37 7.40 4.11", "Mg 10.37 1.48 4.11", "Mg 7.40 10.38 4.11", "Mg 10.36 10.38 4.11", "O 11.83 8.88 4.11", "O 11.83 0.01 4.11", "Mg 7.40 7.40 4.10", "Mg 7.40 1.49 4.10", "Mg 4.42 10.38 4.04"]}, "run_times": ["r²SCAN+rVV10 relaxation of the starting surface in our DFT code, with other functionals' single points (96 atoms): 592 s on 16 vCPUs (AMD EPYC).", "r²SCAN+rVV10 relaxations of a gas in our DFT code, with other functionals' single points, 5 runs (2 to 3 atoms): 143 to 1,851 s each on 8 vCPUs (AMD EPYC, Intel Xeon).", "relaxations with the treatment undone, on the learned potential PET-MAD-S (1.6): 93 s on 16 vCPUs (Intel Xeon).", "HSE06 single points in our DFT code, from r²SCAN+rVV10's states, 2 runs (96 to 97 atoms): 1,001 to 1,700 s each on 32 vCPUs (AMD EPYC 9755).", "basin hopping on the learned potentials PET-MAD-XS and PET-MAD-S (1.6), 2 runs (97 atoms): 903 to 1,014 s each on 16 vCPUs (AMD EPYC).", "r²SCAN+rVV10 relaxations of a coverage's candidates in our DFT code, with other functionals' single points (97 atoms): 1,406 s on 16 vCPUs (Intel Xeon Platinum 8375C).", "relaxations with a learned potential, and not DFT (97 atoms): 1 s on one shared H100.", "r²SCAN+rVV10 relaxations of the surfaces that products leave behind, in our DFT code, with other functionals' single points (94 atoms): 991 s on 16 vCPUs (Intel Xeon)."]}